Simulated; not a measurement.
{"formula": "BAs", "space_group": "F-43m", "property": "the optical frequencies, with the atoms that move in each", "method": {"name": "lattice dynamics at Γ, starting from the crystal as relaxed in PBE+D3", "program": "our DFT code", "run_in": "PBE+D3", "as_run": ["Our DFT code calculated the vibrations at Γ by perturbation theory in PBE+D3, for the relaxed crystal."], "in_general": "The harmonic frequencies at the zone centre of the primitive cell are calculated in the ground state's own method and magnetic order, for a metal or an insulator. They leave out the longitudinal shift, anharmonicity and the rest of the zone, so they can't show that a crystal is stable. Against 15 or more crystals' measurements, r²SCAN's and HSE06's highest frequency was typically 2 or 3% off, more if soft. Our DFT code gives the force constants, or VASP the forces on displaced atoms, from which our own scripts take them. The scripts impose the crystal's symmetry and the acoustic sum rule, and find the modes."}, "notes": ["Our DFT code calculated the vibrations at Γ by perturbation theory in PBE+D3, for the relaxed crystal."], "structure": {"cell": {"a": 4.764}, "sites": [["B", "4a", 0, 0, 0], ["As", "4c", 0.25, 0.25, 0.25]], "relaxed_in": "PBE+D3", "starting_structure": "a measured one from the Crystallography Open Database"}, "values": {"lowest_optical_vibration_at_Γ_in_cm⁻¹": 698, "highest_vibration_at_Γ_without_the_longitudinal_shift_in_cm⁻¹": 698}, "notes_on_the_results": {"notes": ["Optical vibrations at Γ in cm⁻¹: 698 (×3). Its kinetic energy is 87% B and 13% As. In a polar crystal these are the transverse frequencies.", "Each element's frequency in cm⁻¹, if one of its atoms moved in every primitive cell, all in step, with the other atoms held, as a root mean square over sites and directions: B 652 and As 248. That leaves out the forces between an atom and its own copies, the nearest 3.4 Å away, so an atom that moved alone could be far faster. The root mean square of all the frequencies at Γ, with the three acoustic ones as zero, is 493 cm⁻¹."]}, "run_times": {"this_calculation": ["Our DFT code, PBE+D3 DFPT Γ-point phonons with their ground state (2 atoms, 7×7×7 k-mesh): 6 s on 4 vCPUs (Intel Xeon)."]}}